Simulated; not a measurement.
{"title": "Electromigration barriers: the Pd vacancy on Pd2Si(11-20)", "crystal": {"formula": "Pd2Si", "structure": "Fe2P type", "space group": "P-62m (189)", "r²SCAN conventional cell's edges in Å, and its angles": [6.471, 6.471, 3.501, 90.0, 90.0, 120.0]}, "face": "An ideal cut, bare and relaxed, with no search for a reconstruction or segregation. It has Pd outermost. Of this plane's 5 ideal cuts it's the lowest in r²SCAN, at the exact composition. Those cuts are all between whole layers. A face with only part of its top layer wasn't among them, and can be lower.", "method": "Plane-wave PAW DFT, in a periodic slab of 78 atoms, 8.3 Å thick, with its lowest layers held, about 15 Å of vacuum and a dipole correction, at the perfect crystal's lattice at 0 K, with no spin–orbit coupling or zero-point energy. The learned potential PET-MAD proposed the starting structures, and gives none of the values. Structures and vibrations are r²SCAN's, without spin, with 0.25 eV of Gaussian smearing and k-points about 0.20 Å⁻¹ apart. Energies are single points on an interpolated mesh that is twice as fine, extrapolated from 0.15 eV of smearing to none, each with a search for lower electronic and magnetic states at 0.30 Å⁻¹. PBEsol and RPBE take those structures, scaled to their own volumes of the crystal. The smooth cutoff's middle is 390 eV in r²SCAN and 360 eV in the others. The vibrations of the saddle of hop 3 were run separately, in 3 minutes on an H100, and aren't among its listed runs.", "lab_check": "This method missed its lab check. The main method differed from 11 measured barriers of a metal's own adatom, on faces of Al, Cu, Ir, Rh and W, by 22% on average (9 too high), and gave no value for 1 more. Our limit for passing is 20%. Vacancies, formation energies and compounds' faces are unchecked.", "our_tests": "In r²SCAN, on pure metals, larger slabs moved 47 defects' easiest barriers on average by 5% of their mean size (0.29 eV at most, and 8 by over 10%), their formation energies by 10% (0.22 eV, and 22), and 39 activation energies by 4% (0.28 eV, and 7). Denser k-points moved barriers and activation energies by under 1% on average, and δD's prefactor by up to twofold. Compounds' faces weren't tested so. A search can miss a lower form or route. ", "about": "As this defect travels it carries 1 Pd atom the other way. A migration barrier is the highest saddle of the lowest route found on which the defect advances without end, over the lowest form that has the same atoms, which needn't lie on that route. How much it carries depends on its number too, so the activation energy adds its formation energy, with atoms taken from or given to the bulk. That is an effective energy at 300 °C, with the chemical potentials that the bulk's single defects set at the exact composition. δD is its number per area in equilibrium, with its vibrations' entropy, times its diffusion coefficient and an atom's volume, on a terrace with no steps or thermal expansion. Neither δD nor the activation energy is given where it forms for under 0.15 eV in this slab, since a face with so cheap a defect wouldn't stay as it was cut. Rates are from classical harmonic transition-state theory, with the forms in equilibrium with each other, and are poor for barriers under about 0.15 eV. All methods use r²SCAN's vibrations of all the free atoms, in which any mode under 0.3 THz counts as that, but for a saddle's unstable one. Diffusion is that of a walk on the listed hops. A hop with no prefactor of its own takes that of r²SCAN's limiting one, and a form with no vibrations of its own takes the entropy of r²SCAN's lowest. The walk's count of parallel paths can be threefold off. The temperatures stand for a working chip, an accelerated test and the hottest step in making its wiring, at zero pressure. The current's force isn't calculated here. Lengths are in Å, volumes in Å³, charges in e and moments in μB. Directions have three indices. Bader charges are rough, and are left out where the program found their basins unstable.", "search": {"about": "The potential tried hops of near atoms of either element into an empty site, and of two in a chain where one alone fell back. The defect had to stay within about 5 Å across, with at most three further misplaced atoms or empty sites, and no deeper than 1.6 Å. That width left out its displaced neighbours. It sought no saddle over 7 eV. r²SCAN screened the likely hops by single points, and refined the lowest routes by climbing-image elastic bands.", "on the potential": {"forms": 25, "elastic bands": 117}, "in r²SCAN": {"single points": 16, "relaxations": 4, "elastic bands": 3}}, "effective formation energy of its lowest form, eV": {"r²SCAN": 0.07}, "supercell": [[10.5036, 0.0, 0.0], [0.0, 11.2088, 0.0], [0.0, 0.0, 24.0]], "top layers of the clean face, in r²SCAN": {"Si": {"mean Bader charge": 0.75}, "Pd": {"mean Bader charge": -0.4}}, "forms, with energies over each method's lowest": [{"form": 1, "energy, eV": {"r²SCAN": 0.0, "PBEsol": 0.0, "RPBE": 0.0}, "in r²SCAN": {"parts": [{"part": "Pd vacancy", "site's depth under the top": 0.0, "neighbours": {"Si": "2 at 2.27, 1 at 2.96", "Pd": "2 at 2.47"}, "neighbours in the perfect cell": {"Si": "2 at 2.35, 1 at 2.64", "Pd": "2 at 2.73"}, "neighbours' mean Bader charges": {"Si": 0.72, "Pd": -0.46}}], "structure": {"elements, in order": "Si9Pd24Si18Pd26", "positions": [[0.0, 3.7363, 7.3564], [0.0, 7.4725, 7.3564], [1.7506, 0.0, 7.3564], [3.5012, 3.7363, 7.3564], [3.5012, 7.4725, 7.3564], [5.2518, 0.0, 7.3564], [7.0024, 3.7363, 7.3564], [7.0024, 7.4725, 7.3564], [8.753, 0.0, 7.3564], [0.0, 9.7254, 6.5], [0.0, 1.4834, 6.5], [1.7506, 5.6044, 8.0452], [1.7506, 2.2057, 8.6299], [1.7506, 9.0031, 8.6299], [0.0, 0.0, 9.0693], [0.0, 4.121, 9.7357], [0.0, 7.0878, 9.7357], [3.5012, 9.7254, 6.5], [3.5012, 1.4834, 6.5], [5.2518, 5.6044, 8.0452], [5.2518, 2.2057, 8.6299], [5.2518, 9.0031, 8.6299], [3.5012, 0.0, 9.0693], [3.5012, 4.121, 9.7357], [3.5012, 7.0878, 9.7357], [7.0024, 9.7254, 6.5], [7.0024, 1.4834, 6.5], [8.753, 5.6044, 8.0452], [8.753, 2.2057, 8.6299], [8.753, 9.0031, 8.6299], [7.0024, 0.0, 9.0693], [7.0024, 4.121, 9.7357], [7.0024, 7.0878, 9.7357], [-0.0875, 9.3385, 10.5893], [0.1227, 1.8685, 10.6598], [1.7505, 5.6545, 10.588], [0.1461, 3.8229, 13.8877], [-0.1167, 7.4265, 13.9459], [1.7507, -0.2986, 13.8078], [3.5885, 9.3384, 10.5891], [3.3787, 1.8687, 10.6598], [5.2536, 5.5811, 10.5941], [3.3546, 3.8228, 13.8875], [3.6178, 7.4264, 13.9463], [5.2224, 0.1633, 13.8773], [7.0021, 9.3516, 10.5931], [7.0022, 1.8943, 10.6142], [8.7512, 5.5811, 10.5938], [7.0023, 3.8538, 14.0483], [7.0021, 7.3703, 13.8797], [8.7821, 0.1635, 13.877], [1.7506, -0.1279, 11.2626], [1.7503, 7.981, 11.7252], [1.7505, 3.4883, 11.8878], [-0.013, 5.6695, 12.2752], [-0.1443, 9.7789, 12.9506], [0.2554, 1.4578, 13.1039], [1.7503, 5.6402, 14.4339], [1.7506, 8.6473, 14.6578], [5.2058, 0.2511, 11.2768], [5.3372, 7.8193, 11.8504], [5.1545, 3.2962, 11.7978], [3.5137, 5.6697, 12.2752], [3.6454, 9.7785, 12.9504], [3.2458, 1.4577, 13.1038], [5.2441, 5.6067, 14.4843], [5.1604, 2.5742, 14.7318], [5.3645, 8.7689, 14.7912], [8.7989, 0.251, 11.2768], [8.6679, 7.8197, 11.85], [8.8503, 3.2957, 11.7973], [7.0027, 5.5068, 12.2867], [7.0022, 9.9097, 12.8987], [7.0022, 1.5357, 13.0314], [8.7608, 5.6065, 14.4847], [8.844, 2.5738, 14.7317], [8.6399, 8.7684, 14.7908]]}}}, {"form": 2, "energy, eV": {"r²SCAN": 0.41, "PBEsol": 0.45, "RPBE": 0.29}, "in r²SCAN": {"parts": [{"part": "Pd vacancy", "site's depth under the top": 0.3}]}}, {"form": 3, "energy, eV": {"r²SCAN": 0.5, "PBEsol": 0.75, "RPBE": 0.52}, "in r²SCAN": {"parts": [{"part": "Pd vacancy", "site's depth under the top": 0.0}, {"part": "Si on Pd's site", "site's depth under the top": 0.0}, {"part": "Pd on Si's site", "site's depth under the top": 0.8}], "the parts' distances from each other, from an antisite's lattice site": [3.5, 2.35, 2.35], "other atoms far off any site, with that distance": [["Si", 1.02], ["Si", 0.99], ["Pd", 0.91], ["Pd", 0.83]]}}, {"form": 4, "energy, eV": {"r²SCAN": 0.97, "PBEsol": 1.15, "RPBE": 0.79}, "in r²SCAN": {"parts": [{"part": "Pd vacancy", "site's depth under the top": 0.0}, {"part": "Pd vacancy", "site's depth under the top": 0.0}, {"part": "Pd adatom", "height over the top": 1.08, "straight beneath": "no atom", "neighbours": {"Si": "1 at 2.28, 1 at 2.46", "Pd": "2 at 2.72"}}], "the parts' distances from each other": [3.5, 3.07, 3.07], "other atoms far off any site, with that distance": [["Si", 0.88]]}}], "hops, with energies likewise": [{"hop": 1, "from form": 3, "to form": 1, "moves": ["Pd goes 1.9 Å, from Si's site to Pd's site", "Si goes 1.5 Å, from off the sites to Si's site", "Si goes 1.01 Å, from off the sites to Si's site"], "saddle, eV": {"r²SCAN": 0.56, "PBEsol": 0.76, "RPBE": 0.55}}, {"hop": 2, "from form": 4, "to form": 3, "moves": ["Pd goes 1.67 Å, from off the sites to Si's site", "Si goes 1.65 Å, from Si's site to off the sites"], "saddle, eV": {"r²SCAN": 1.14, "PBEsol": 1.39, "RPBE": 1.01}, "r²SCAN Vineyard prefactor from form 1, THz": 0.24}, {"hop": 3, "from form": 2, "to form": 2, "moves": ["Pd goes 3.69 Å, from Pd's site to Pd's site"], "saddle, eV": {"r²SCAN": 1.24, "PBEsol": 1.48, "RPBE": 0.95}, "r²SCAN Vineyard prefactor from form 1, THz": 0.67}], "directions": {"along [001]": {"the hops in one period of r²SCAN's route, each in some orientation and sense": [2, 1, 1, 2], "limiting hop": {"r²SCAN": 2, "PBEsol": 2, "RPBE": 3}, "migration barrier, eV": {"r²SCAN": 1.14, "PBEsol": 1.39, "RPBE": 0.95, "spread": "0.44 eV, or 38% of their mean size"}, "rates": {"r²SCAN unstable mode, i THz": 1.0, "r²SCAN Vineyard prefactor from form 1, in the fixed cell, THz": 0.24, "prefactor in a method with another limiting hop or lowest form, from r²SCAN's vibrations of those, as used, THz": {"RPBE": 0.67}, "log10 of the passages over one such saddle each way, per second, over the number of defects in the lowest form": {"100 °C": {"r²SCAN": -4.0, "PBEsol": -7.4, "RPBE": -0.9, "spread": 6.5}, "300 °C": {"r²SCAN": 1.4, "PBEsol": -0.8, "RPBE": 3.5, "spread": 4.3}, "400 °C": {"r²SCAN": 2.9, "PBEsol": 1.0, "RPBE": 4.8, "spread": 3.8}}}, "log10 of the defect's own diffusion coefficient at 300 °C, in cm²/s": {"r²SCAN": -13.7, "PBEsol": -15.9, "RPBE": -11.7}, "limiting saddle, in r²SCAN": {"moving atoms": [{"element": "Pd", "off the straight line": 0.0, "neighbours": {"Si": "1 at 2.26, 1 at 2.47", "Pd": "1 at 2.65, 1 at 2.75"}, "Bader charge": -0.44}, {"element": "Si", "off the straight line": 0.19, "neighbours": {"Pd": "1 at 2.26, 1 at 2.37, 1 at 2.43, 1 at 2.57, 1 at 2.67", "Si": "1 at 2.53"}, "Bader charge": 0.83}], "structure": {"elements, in order": "Si9Pd24Si18Pd26", "positions": [[0.0, 3.7363, 7.3564], [0.0, 7.4725, 7.3564], [1.7506, 0.0, 7.3564], [3.5012, 3.7363, 7.3564], [3.5012, 7.4725, 7.3564], [5.2518, 0.0, 7.3564], [7.0024, 3.7363, 7.3564], [7.0024, 7.4725, 7.3564], [8.753, 0.0, 7.3564], [0.0, 9.7254, 6.5], [0.0, 1.4834, 6.5], [1.7506, 5.6044, 8.0452], [1.7506, 2.2057, 8.6299], [1.7506, 9.0031, 8.6299], [0.0, 0.0, 9.0693], [0.0, 4.121, 9.7357], [0.0, 7.0878, 9.7357], [3.5012, 9.7254, 6.5], [3.5012, 1.4834, 6.5], [5.2518, 5.6044, 8.0452], [5.2518, 2.2057, 8.6299], [5.2518, 9.0031, 8.6299], [3.5012, 0.0, 9.0693], [3.5012, 4.121, 9.7357], [3.5012, 7.0878, 9.7357], [7.0024, 9.7254, 6.5], [7.0024, 1.4834, 6.5], [8.753, 5.6044, 8.0452], [8.753, 2.2057, 8.6299], [8.753, 9.0031, 8.6299], [7.0024, 0.0, 9.0693], [7.0024, 4.121, 9.7357], [7.0024, 7.0878, 9.7357], [0.02, 9.3586, 10.5834], [0.0336, 1.8569, 10.6571], [1.781, 5.6318, 10.6392], [-0.0675, 3.887, 14.0005], [-0.1283, 7.5389, 13.8237], [2.4387, 3.5569, 13.9305], [3.4963, 9.3148, 10.5162], [3.5682, 1.873, 10.6565], [5.2095, 5.6132, 10.6914], [1.8226, -0.2469, 13.8154], [3.5377, 6.9237, 14.6573], [5.1653, -0.1739, 13.8315], [6.9776, 9.3468, 10.5755], [6.8904, 1.897, 10.685], [8.7636, 5.5782, 10.5147], [6.8374, 3.8367, 13.9131], [7.1666, 7.5841, 13.8015], [8.7455, 0.2843, 13.8746], [1.7439, 0.0939, 11.2648], [1.6457, 7.8776, 11.7957], [1.7878, 3.3027, 11.6698], [-0.0699, 5.5702, 12.2273], [-0.0932, 9.896, 12.9319], [0.2878, 1.5341, 13.2567], [1.3527, 5.7944, 14.5626], [1.8446, 8.6246, 14.6278], [5.222, 0.1223, 11.275], [5.3378, 7.8318, 11.829], [5.2214, 3.4167, 11.8817], [3.4291, 5.5906, 12.5199], [3.5129, 9.712, 12.8032], [3.4416, 1.4793, 13.1773], [5.724, 5.8891, 14.4958], [3.6377, 4.614, 15.5251], [5.1752, 8.6914, 14.6581], [8.7443, 0.3377, 11.3194], [8.7606, 7.9182, 11.7447], [8.7753, 3.2088, 11.7855], [7.1159, 5.572, 12.2114], [7.0748, 9.8814, 12.9123], [6.7218, 1.4944, 13.1805], [8.7565, 5.706, 14.4759], [8.6691, 2.5927, 14.7178], [8.7638, 8.9278, 14.8512]]}}}, "across [001]": "The search found no route that advances without end."}, "for reference, copper's vacancy on (111), calculated alike": {"migration barrier, eV": {"r²SCAN": 0.74, "PBEsol": 0.75, "RPBE": 0.63}, "activation energy, with its formation, eV": {"r²SCAN": 1.61, "PBEsol": 1.68, "RPBE": 1.35}}, "doubts": ["Some of these results are doubtful; see the notes after them."], "notes_on_the_results": {"doubts": ["In r²SCAN the Pd adatom on (11-20) forms for under 0.15 eV, so in equilibrium this face wouldn't stay as it was cut.", "In r²SCAN the Pd vacancy on (11-20) forms for under 0.15 eV, so in equilibrium this face wouldn't stay as it was cut.", "The crystal distorts easily: one vacancy or antisite can shift half of the bulk cell's atoms by about 0.08 Å or more, so its defects' energies and entropies may depend on the cell more than most crystals' do.", "The perfect crystal is close to unstable: its cell's softest vibration, of 0.4 THz, goes to 0.8i THz when its lengths grow by 1%. So its harmonic entropies and prefactors, and the numbers of defects and rates that rest on them, may be off tenfold or more."]}, "run_times": ["r²SCAN relaxation of the crystal, and its stresses in each functional, in the DFT code (9 atoms): 95 s on 16 vCPUs (AMD EPYC).", "r²SCAN relaxation of the clean face in the DFT code (26 atoms): 19 s on 16 vCPUs (AMD EPYC).", "r²SCAN relaxation, 5 runs (77 to 78 atoms): 65 to 181 s each on 16 vCPUs (AMD EPYC, Intel Xeon).", "r²SCAN single point, with a search for lower electronic states, in the DFT code, 8 runs (77 to 78 atoms): 409 to 1,397 s each on 16 vCPUs (AMD EPYC, Intel Xeon).", "PBEsol single point, with a search for lower electronic states, in the DFT code, 8 runs (77 to 78 atoms): 112 to 517 s each on 16 vCPUs (AMD EPYC, Intel Xeon).", "RPBE single point, with a search for lower electronic states, in the DFT code, 8 runs (77 to 78 atoms): 120 to 595 s each on 16 vCPUs (AMD EPYC, Intel Xeon).", "r²SCAN vibrations in the DFT code (78 atoms): 1,043 s on 16 vCPUs (AMD EPYC).", "search for forms and paths on a learned potential (77 atoms): 2,241 s on 16 vCPUs (AMD EPYC).", "r²SCAN single points on proposed structures in the DFT code, 3 runs (77 atoms): 144 to 209 s each on 16 vCPUs (AMD EPYC).", "r²SCAN climbing-image elastic band in the DFT code, 3 runs (77 atoms): 395 to 1,148 s each on 16 vCPUs (AMD EPYC, Intel Xeon).", "r²SCAN vibrations, for some of the atoms, in the DFT code, 5 runs (77 atoms): 120 to 139 s each on one H100."]}